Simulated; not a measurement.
{"formula": "GeSbS", "space_group": "Pnna", "property": "refractive index and optical absorption", "method": {"name": "r²SCAN+rVV10 by independent particles, moved to HSE06's gap, without excitons, local fields, phonons or spin–orbit coupling", "program": "dft", "known_error": "In our tests on 54 crystals with direct gaps over 1.2 eV, it missed the refractive index measured below the gap by 3% on average, while Abbe numbers were about a quarter too high, and absorption near the edge was often only half the measured."}, "notes": ["Local fields would lower the index and the absorption most for light polarised perpendicular to its layers. In our tests on four layered semiconductors, that index less the one within the layers was 0.2 to 0.6 too high, so a large birefringence may be half the real one, and a small one many times too small or of the wrong sign. If p, d or f levels of Sb form a band edge, spin–orbit coupling mixes them, which can brighten a weak or forbidden transition, though not one that parity forbids.", "The onsets share the error of HSE06's gap. In our tests on 150 semiconductors to which it gave 1 to 4 eV, HSE06 missed the measured gap by 0.3 eV on average, and was up to about 1 eV too narrow in ionic ones.", "Coordinates of k are in the reciprocal axes of the conventional cell.", "The remaining notes are on the crystal's structure and ground state.", "The gap in r²SCAN+rVV10 is typically 20 to 30% too narrow, by our tests."], "caution": "Some of these results are doubtful; see the notes after them.", "values": {"refractive_index_at_long_wavelengths": 3.03, "electronic_permittivity": 9.18, "refractive_index_at_589_nm": 3.81, "refractive_index_at_589_nm_by_polarisation": {"along a": 3.84, "along b": 3.87, "along c": 3.73}, "birefringence_at_long_wavelengths": 0.08, "birefringence_at_589_nm": 0.137, "abbe_number": null, "onset_of_direct_absorption_at_1_per_μm_eV": 2.12, "onset_above_band_gap_eV": 0.08, "onset_of_direct_absorption_at_10_per_μm_eV": 2.31, "direct_absorption_at_589_nm_per_μm": 0, "efficiency_of_an_ideal_solar_cell_0.5_μm_thick_by_direct_absorption_percent": 19.3}, "structure": {"cell": {"a": 5.291, "b": 10.404, "c": 12.58}, "sites": [["Ge", "4c", 0.25, 0, 0.2489], ["Ge", "4d", 0.6685, 0.25, 0.25], ["Sb", "8e", 0.0779, 0.6053, 0.8856], ["S", "8e", 0.077, 0.6405, 0.3646]], "relaxed_in": "r²SCAN+rVV10", "starting_structure": "a guess, made by putting other elements into a known structure and scaling its cell"}, "ground_state": {"method": "r²SCAN+rVV10", "program": "dft", "energy_above_hull_meV_per_atom": 15, "magnetic_order": "none"}, "notes_on_the_results": {"notes": ["Every transition is moved up by 0.37 eV, which makes the least direct gap 2.11 eV, as in HSE06. The band gap in HSE06 is 2.04 eV, and without phonons nothing is absorbed between the two.", "The transition across r²SCAN+rVV10's least direct gap, at a point near k = (0.2, 0, 0), is weak: its Kane energy 2|p|²/m is 0.45 eV, as a mean over polarisations (0.00 along a, 1.4 along b and 0.00 along c). The first transition at that point whose mean Kane energy is 1 eV or more lies 0.42 eV higher.", "The polarisations' onsets lie close together: their spread, from where one reaches 1 per μm to where all do, is 0.07 eV.", "Up to 9 eV, the mean ε₂, smoothed, has a peak of 12 at 4.0 eV.", "The mean index rises by 0.3904 from 656 to 486 nm, for an Abbe number of 7.2, which doesn't count, since the crystal absorbs at or near those wavelengths.", "Sunlight (AM1.5G) offers 13.7 mA/cm² above the band gap of 2.04 eV, of which a film 500 nm thick on a mirror, with no reflection at its front, absorbs 12.0 by direct transitions. With only the radiative loss of a perfect absorber with that gap, a film's efficiency would be 19.3%.", "Spin–orbit coupling, which is left out, narrows the least direct gap by 0.06 eV, and may move the onsets by as much. The absorption at 589 nm could then be much stronger."]}, "run_times": {"this_property": ["HSE06 single point with band energies (24 atoms, 20 k-points, bands at 12 k-points): 65 s on 32 vCPUs (AMD EPYC).", "r²SCAN+rVV10 single point with independent-particle optics, 2 runs (24 atoms, 36 k-points): 35 s (1 k-point for the optics, 45 empty bands) and 10 min (122 empty bands) on 16 vCPUs (AMD EPYC).", "Together these used 3.5 vCPU-hours."]}}